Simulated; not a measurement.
{"molecule": "BMe2Et", "what": "How ethyldimethylborane ionises, takes up an electron and breaks into ions, in the gas", "formula": "C4H11B", "ligands": {"Me": "methyl", "Et": "ethyl"}, "about": "Each species is calculated as one molecule in vacuum, in its lowest form found. Molecules are chosen to fill series, and some have never been made.", "series": ["The ions of MMe2Et, in the gas", "The ions of BEtX2, in the gas", "The ions of BMe2X, in the gas", "The ions of BMeₙEt, in the gas", "The ions of BMe₃₋ₙEtₙ, in the gas", "Ions by the loss of Me from MMe2Et, in the gas", "Ions by the loss of X from BEtX2, in the gas", "Ions by the loss of Me from BMe2X, in the gas", "Ions by the loss of Et from MMe2Et, in the gas", "Ions by the loss of Et from BEtX2, in the gas", "Ions by the loss of X from BMe2X, in the gas", "Ions by the loss of Et from BMeₙEt, in the gas"], "method": {"program": "PySCF 2.15.1, with density fitting. Our own code converges most of its orbitals, by direct minimisation, moves the atoms, and does some of its sums in a faster order.", "structures": "Relaxed in ωB97X-D3(BJ) and def2-TZVP (def2-SVP on C and H past 12 atoms), with core potentials beyond Kr, and with diffuse s and p functions for an anion. Differences of its forces gave the harmonic vibrations. Hirshfeld's charges and spins rest on spherical, spin-restricted Hartree–Fock atoms in their ground configurations, with fractional fillings.", "search": "A neutral's shapes, conformers and spins were searched with the learned potential OrbMol-v2, and then with DFT. Each ion was relaxed in its likely spins, first in def2-SVP, from the neutral's structure, from forms that the potential proposed and, with up to 8 atoms, from stretched and bent ones. It's the lowest form that any start reached, even if its bonds changed. Other isomers weren't searched for, and may lie lower.", "energies": "Differences of single points on those structures, with all electrons and scalar relativity (X2C), in x2c-TZVPPall with diffuse s, p and d functions (on H, x2c-TZVPall with a diffuse s). Each electronic state is the lowest found in ωB97X-D3(BJ), and the other methods start from it. Open shells are unrestricted, and so is a singlet where that was found to lower it. The main method is ωB97M-V, whose VV10 term is added after convergence, and B2GP-PLYP is a double hybrid. Each species has the spin that is lowest in ωB97M-V, unless all three other functionals put another lower. PBE0, and r²SCAN more so, tend to spread a hole or an extra electron too widely, which makes such ions too stable. An anion counts only if it holds its electron, in ωB97M-V and at its own structure, since the energy of one that doesn't depends on the basis.", "CCSD(T)": "On BHandHLYP's determinant of the same state, in x2c-QZVPPall with diffuse s to f functions (on H, x2c-TZVPPall with diffuse s and p). The empty orbitals are cut to the natural ones with fillings over about 10⁻⁴, and MP2 adds the rest. The valence is correlated, with the outer core of groups 1 to 12 and the filled d shell of groups 13 and 14. It isn't extrapolated to a complete basis.", "shared_terms": "Every method's value includes the same spin–orbit shift, from two-component X2C with Boettger's screening, in a split-valence basis, with 30% exact and 70% non-collinear Slater exchange, whose spin part is scaled where a transition metal's spin would otherwise change. In tests that scaling itself lowered a state by up to 0.14 eV (2% of an ionisation energy), and which states had it isn't recorded. The shift can also miss much of a degenerate level's lowering, which matters most in small radicals of heavy metals. Adiabatic values and thresholds are for 0 K, with the same unscaled zero-point energies. Vertical ones have none. An affinity is positive where the anion lies below the neutral.", "neutrals_whose_search_was_refined_in_PBE0-D3(BJ)_in_dft": ["BMe2Et", "BMeEt", "CH3", "BMe2", "C2H5"]}, "checks_against_measurements": ["On 58 measured vertical ionisation energies of main-group molecules (all closed-shell, and mostly halides, hydrides and organics), ωB97M-V is off by a mean of 0.14 eV (1.3%), which passes the limit of 3% that was set beforehand, as do its trends. Its mean signed error is -0.7%, and its largest is 0.64 eV. Its differences between related molecules are 8% off, and 123 of the 123 that are clearly not zero have the right sign. The other methods' mean errors are PBE0-D3(BJ) 2.6% on 58, r²SCAN-D4 3.9% on 58, B2GP-PLYP-D3(BJ) 1.5% on 58, CCSD(T) 0.8% on 57.", "On 34 measured adiabatic ionisation energies of main-group molecules (mostly small hydrides, halides and alkyls, and none of Ga, In, Sn or Zn), ωB97M-V is off by a mean of 0.16 eV (1.6%), which passes the limit of 3% that was set beforehand, as do its trends. Its mean signed error is -1.5%, and its largest is 0.49 eV. Its differences between related molecules are 6% off, and 62 of the 63 that are clearly not zero have the right sign. The other methods' mean errors are PBE0-D3(BJ) 2.0% on 52, r²SCAN-D4 2.6% on 52, B2GP-PLYP-D3(BJ) 1.4% on 52, CCSD(T) 0.7% on 52. Cases that ωB97M-V was probably fitted to don't count for it.", "On 16 measured thresholds of dissociative ionisation (of halomethanes, three hydrides and three carbonyls), ωB97M-V is off by a mean of 0.25 eV (2.1%), which passes the limit of 3% that was set beforehand, as do its trends. It had no case like this one, so this counts as unchecked.", "Vertical affinities and the other thresholds have no check of their own."], "check_of_the_search": "120 of these molecules, of up to 25 atoms, were drawn at random and calculated again from other starts, with twice the search. Of 63 main-group ones, 59 kept their ionisation energies and adiabatic affinity within 0.05 eV (about 0.5% of an ionisation energy), and in 1 a value changed by over 0.2 eV or only one search found the ion. Of 57 with a transition metal, 54 kept their ionisation energies and adiabatic affinity within 0.05 eV (about 0.5% of an ionisation energy), and in none a value changed by over 0.2 eV or only one search found the ion.", "check_in_a_second_code": "Psi4 1.11 repeated ωB97M-V's single points for 56 small molecules drawn at random, from its own first guess and with no search for the electronic state. Of 99 adiabatic ionisation energies and affinities, 88 agree within 0.02 eV (about 0.2% of an ionisation energy, or 1% of an affinity), and 9 differ by over 0.1 eV. In 8 of those Psi4's total energies are the higher, as they would be if it stopped in a higher state. The median difference is 0.3 meV. ", "ionisation": {"vertical_ionisation_energy": {"eV": {"ωB97M-V": 10.36, "PBE0-D3(BJ)": 10.08, "r²SCAN-D4": 9.87, "B2GP-PLYP-D3(BJ)": 10.36, "CCSD(T)": 10.53}, "agreement": "They agree on its sign, and span 0.66 eV (6% of ωB97M-V's).", "of_which_eV": {"spin–orbit": 0.0}}, "adiabatic_ionisation_energy": {"eV": {"ωB97M-V": 9.3, "PBE0-D3(BJ)": 9.13, "r²SCAN-D4": 8.98, "B2GP-PLYP-D3(BJ)": 9.3, "CCSD(T)": 9.44}, "agreement": "They agree on its sign, and span 0.46 eV (5% of ωB97M-V's).", "of_which_eV": {"zero-point": -0.1, "spin–orbit": 0.0}}, "the_ion's_relaxation_from_the_neutral's_structure_in_ωB97M-V_eV": -0.96, "the_orbital_that_is_emptied_in_ωB97M-V": {"percent_on": {"C 2p": 62, "H 1s": 19, "B 2p": 15}, "rms_radius_Å": 1.9, "without_that_electron_it_is_a": "doublet"}}, "attachment": {"notes": ["At the neutral's structure, BMe2Et⁻ isn't bound in these calculations, so no vertical affinity is given.", "No form of BMe2Et⁻ was found that holds its electron and lies less than 1 eV above BMe2Et, in ωB97X-D3(BJ) and without zero-point energy."]}, "breaking": {"a_threshold_is": "The least energy that an electron has to bring, for two parts at rest in their lowest forms. An ion can appear later than that, since no barrier or rate of breaking is calculated, and attachment happens only at the molecule's resonances, which aren't calculated either. A negative threshold means that the step gives out energy. To break a bond into neutrals or an ion pair, an electron usually has to excite the molecule first, which can take several eV more than the energy given. Only the breaks that are listed were calculated, and another, such as one within a ligand or the loss of H2 or HX, may need less.", "breaks": [{"parts": [{"species": "BMeEt", "name": "ethyl(methyl)boron", "spins": {"BMeEt": "doublet", "BMeEt⁺": "singlet", "BMeEt⁻": "singlet"}, "in_ωB97M-V_eV": {"adiabatic ionisation energy": 5.81, "adiabatic electron affinity": 0.16}}, {"species": "CH3", "name": "methyl radical", "spins": {"CH3": "doublet", "CH3⁺": "singlet", "CH3⁻": "singlet"}, "in_ωB97M-V_eV": {"adiabatic ionisation energy": 9.74, "adiabatic electron affinity": 0.05}}], "thresholds": [{"bond dissociation energy at 0 K": "BMe2Et → BMeEt + CH3", "eV": {"ωB97M-V": 4.47, "PBE0-D3(BJ)": 4.27, "r²SCAN-D4": 4.06, "B2GP-PLYP-D3(BJ)": 4.3, "CCSD(T)": 4.39}, "agreement": "They agree on its sign, and span 0.41 eV (9% of ωB97M-V's).", "of_which_eV": {"zero-point": -0.26, "spin–orbit": 0.0}}, {"dissociative ionisation": "e⁻ + BMe2Et → BMeEt⁺ + CH3 + 2 e⁻", "eV": {"ωB97M-V": 10.28, "PBE0-D3(BJ)": 10.27, "r²SCAN-D4": 10.1, "B2GP-PLYP-D3(BJ)": 10.21, "CCSD(T)": 10.39}, "agreement": "They agree on its sign, and span 0.29 eV (3% of ωB97M-V's).", "of_which_eV": {"zero-point": -0.25, "spin–orbit": 0.0}, "dissociation_energy_of_BMe2Et⁺_into_these_in_ωB97M-V_eV": 0.97}, {"dissociative ionisation": "e⁻ + BMe2Et → BMeEt + CH3⁺ + 2 e⁻", "eV": {"ωB97M-V": 14.2, "PBE0-D3(BJ)": 14.27, "r²SCAN-D4": 14.22, "B2GP-PLYP-D3(BJ)": 14.07, "CCSD(T)": 14.2}, "agreement": "They agree on its sign, and span 0.20 eV (1% of ωB97M-V's).", "of_which_eV": {"zero-point": -0.22, "spin–orbit": 0.0}, "dissociation_energy_of_BMe2Et⁺_into_these_in_ωB97M-V_eV": 4.9}, {"dissociative attachment": "e⁻ + BMe2Et → BMeEt⁻ + CH3", "eV": {"ωB97M-V": 4.31, "PBE0-D3(BJ)": 4.28, "r²SCAN-D4": 4.11, "B2GP-PLYP-D3(BJ)": 4.23, "CCSD(T)": 4.13}, "agreement": "They agree on its sign, and span 0.20 eV (5% of ωB97M-V's).", "of_which_eV": {"zero-point": -0.31, "spin–orbit": 0.0}}, {"dissociative attachment": "e⁻ + BMe2Et → BMeEt + CH3⁻", "eV": {"ωB97M-V": 4.42, "PBE0-D3(BJ)": 4.35, "r²SCAN-D4": 4.19, "B2GP-PLYP-D3(BJ)": 4.35, "CCSD(T)": 4.34}, "agreement": "They agree on its sign, and span 0.23 eV (5% of ωB97M-V's).", "of_which_eV": {"zero-point": -0.29, "spin–orbit": 0.0}}, {"ion pair": "e⁻ + BMe2Et → BMeEt⁺ + CH3⁻ + e⁻", "eV": {"ωB97M-V": 10.22, "PBE0-D3(BJ)": 10.35, "r²SCAN-D4": 10.23, "B2GP-PLYP-D3(BJ)": 10.26, "CCSD(T)": 10.34}, "agreement": "They agree on its sign, and span 0.13 eV (1% of ωB97M-V's).", "of_which_eV": {"zero-point": -0.28, "spin–orbit": 0.0}}]}, {"parts": [{"species": "BMe2", "name": "dimethylboron", "spins": {"BMe2": "doublet", "BMe2⁺": "singlet", "BMe2⁻": "singlet"}, "in_ωB97M-V_eV": {"adiabatic ionisation energy": 5.87, "adiabatic electron affinity": 0.06}}, {"species": "C2H5", "name": "ethyl radical", "spins": {"C2H5": "doublet", "C2H5⁺": "singlet", "C2H5⁻": "singlet"}, "in_ωB97M-V_eV": {"adiabatic ionisation energy": 7.99, "adiabatic electron affinity": -0.24}}], "thresholds": [{"bond dissociation energy at 0 K": "BMe2Et → BMe2 + C2H5", "eV": {"ωB97M-V": 4.31, "PBE0-D3(BJ)": 4.1, "r²SCAN-D4": 3.88, "B2GP-PLYP-D3(BJ)": 4.16, "CCSD(T)": 4.26}, "agreement": "They agree on its sign, and span 0.43 eV (10% of ωB97M-V's).", "of_which_eV": {"zero-point": -0.24, "spin–orbit": 0.0}}, {"dissociative ionisation": "e⁻ + BMe2Et → BMe2⁺ + C2H5 + 2 e⁻", "eV": {"ωB97M-V": 10.18, "PBE0-D3(BJ)": 10.17, "r²SCAN-D4": 9.99, "B2GP-PLYP-D3(BJ)": 10.15, "CCSD(T)": 10.33}, "agreement": "They agree on its sign, and span 0.34 eV (3% of ωB97M-V's).", "of_which_eV": {"zero-point": -0.24, "spin–orbit": 0.0}, "dissociation_energy_of_BMe2Et⁺_into_these_in_ωB97M-V_eV": 0.87}, {"dissociative ionisation": "e⁻ + BMe2Et → BMe2 + C2H5⁺ + 2 e⁻", "eV": {"ωB97M-V": 12.31, "PBE0-D3(BJ)": 12.26, "r²SCAN-D4": 12.17, "B2GP-PLYP-D3(BJ)": 12.24, "CCSD(T)": 12.35}, "agreement": "They agree on its sign, and span 0.18 eV (1% of ωB97M-V's).", "of_which_eV": {"zero-point": -0.2, "spin–orbit": 0.0}, "dissociation_energy_of_BMe2Et⁺_into_these_in_ωB97M-V_eV": 3.0}, {"dissociative attachment": "e⁻ + BMe2Et → BMe2⁻ + C2H5", "eV": {"ωB97M-V": 4.26, "PBE0-D3(BJ)": 4.21, "r²SCAN-D4": 4.03, "B2GP-PLYP-D3(BJ)": 4.2, "CCSD(T)": 4.1}, "agreement": "They agree on its sign, and span 0.23 eV (5% of ωB97M-V's).", "of_which_eV": {"zero-point": -0.29, "spin–orbit": 0.0}}, {"dissociative attachment": "e⁻ + BMe2Et → BMe2 + C2H5⁻", "eV": {"ωB97M-V": 4.56, "PBE0-D3(BJ)": 4.48, "r²SCAN-D4": 4.32, "B2GP-PLYP-D3(BJ)": 4.5, "CCSD(T)": 4.49}, "agreement": "They agree on its sign, and span 0.24 eV (5% of ωB97M-V's).", "of_which_eV": {"zero-point": -0.28, "spin–orbit": 0.0}}, {"ion pair": "e⁻ + BMe2Et → BMe2⁺ + C2H5⁻ + e⁻", "eV": {"ωB97M-V": 10.42, "PBE0-D3(BJ)": 10.56, "r²SCAN-D4": 10.43, "B2GP-PLYP-D3(BJ)": 10.49, "CCSD(T)": 10.55}, "agreement": "They agree on its sign, and span 0.14 eV (1% of ωB97M-V's).", "of_which_eV": {"zero-point": -0.28, "spin–orbit": 0.0}}]}], "notes": ["In ωB97M-V the lowest dissociative ionisation here is e⁻ + BMe2Et → BMe2⁺ + C2H5 + 2 e⁻, at 10.18 eV. It's the lowest in the other methods too.", "In ωB97M-V the lowest dissociative attachment here is e⁻ + BMe2Et → BMe2⁻ + C2H5, at 4.26 eV. It's the lowest in the other methods too."]}, "structures": [{"species": "BMe2Et", "spin": "singlet", "in_ωB97X-D3(BJ)": {"parts": [{"part": "B", "count": 1, "Hirshfeld_charge_e": 0.2}, {"part": "Me", "count": 2, "distances_Å": {"B–C": 1.577}, "Hirshfeld_charge_e": -0.07}, {"part": "Et", "count": 1, "distances_Å": {"B–C": 1.579}, "Hirshfeld_charge_e": -0.06}], "angles_degrees": {"C–B–C": [119, 120, 121]}, "zero_point_energy_eV": 3.882, "atoms_Å": "B 0.000 0.000 0.000; C 0.757 -0.317 -1.346; H 0.090 -0.244 -2.222; H 1.516 0.476 -1.495; H 1.281 -1.285 -1.372; C -0.991 1.224 0.073; H -0.974 1.884 -0.807; H -0.839 1.831 0.981; H -2.018 0.821 0.165; C -0.409 -0.540 2.584; C 0.234 -0.933 1.253; H -0.211 -1.280 3.376; H -1.503 -0.443 2.491; H -0.030 0.432 2.942; H 1.326 -1.073 1.371; H -0.115 -1.938 0.939"}}, {"species": "BMe2Et⁺", "spin": "doublet", "⟨S²⟩_in_ωB97M-V": 0.75, "starts_relaxed": {"by the learned potential": 22, "by DFT": 3}, "in_ωB97X-D3(BJ)": {"parts": [{"part": "B", "count": 1, "Hirshfeld_charge_e": 0.33, "Hirshfeld_spin": 0.2}, {"part": "Me", "count": 1, "distances_Å": {"B–C": 1.524}, "Hirshfeld_charge_e": 0.12, "Hirshfeld_spin": 0.06}, {"part": "Me", "count": 1, "distances_Å": {"B–C": 1.533}, "Hirshfeld_charge_e": 0.12, "Hirshfeld_spin": 0.11}, {"part": "Et", "count": 1, "distances_Å": {"B–C": 1.888}, "Hirshfeld_charge_e": 0.43, "Hirshfeld_spin": 0.63}], "angles_degrees": {"C–B–C": [108, 112, 140]}, "zero_point_energy_eV": 3.786, "atoms_Å": "B 0.000 0.000 0.000; C 0.824 -0.507 -1.177; H 0.153 -0.582 -2.054; H 1.560 0.284 -1.422; H 1.359 -1.457 -1.050; C -0.969 1.137 0.345; H -1.077 1.771 -0.554; H -0.604 1.758 1.179; H -1.962 0.752 0.629; C -0.475 -0.671 2.784; C 0.213 -1.075 1.537; H -0.214 -1.445 3.538; H -1.571 -0.676 2.699; H -0.117 0.286 3.188; H 1.312 -0.978 1.506; H -0.177 -1.958 1.002"}}], "run_times": ["ωB97X-D3(BJ) relaxations of a neutral species, with its vibrations, and its single points in four functionals and with spin–orbit coupling, and its ions at that structure, its Hartree–Fock orbitals and its dipole in small fields, in PySCF, 5 runs (4 to 16 atoms): 35 to 538 s each on 4 vCPUs (AMD EPYC).", "CCSD(T) in a quadruple-zeta basis, in PySCF, 6 runs (12 to 16 atoms): 39 to 760 s each on 8 vCPUs (AMD EPYC).", "search over the ions' shapes, conformers and spins, with the learned potential OrbMol-v2, 5 runs (4 to 16 atoms): 24 to 98 s each on 4 vCPUs (AMD EPYC).", "ωB97X-D3(BJ) relaxations of a cation, with its vibrations, and its single points in four functionals and with spin–orbit coupling, in PySCF, 5 runs (4 to 16 atoms): 17 to 613 s each on 4 vCPUs (AMD EPYC).", "ωB97X-D3(BJ) relaxations of an anion, in PySCF (16 atoms): 137 s on 4 vCPUs (Intel Xeon).", "ωB97X-D3(BJ) relaxations of an anion, with its vibrations, and its single points in four functionals and with spin–orbit coupling, in PySCF, 4 runs (4 to 12 atoms): 29 to 412 s each on 4 vCPUs (AMD EPYC, Intel Xeon).", "CCSD(T) in a quadruple-zeta basis, in PySCF, 9 runs (4 to 9 atoms): 9 to 128 s each on 4 vCPUs (AMD EPYC, Intel Xeon)."]}